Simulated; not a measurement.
{"formula": "Mg6InSn", "space_group": "P4/mmm", "property": "plasma frequency and Fermi velocity", "method": {"name": "r²SCAN", "program": "The DFT code and BoltzTraP2 26.3.1", "known_error": "In our tests on 28 metals, its plasma frequencies missed the measured ones by 13% in the median and were mostly too high, most of all in the magnets Fe and FeSn, at 1.7 and 2.6 times the measured."}, "notes": ["BoltzTraP2 interpolated the bands from 726 irreducible k-points. The sums over the Fermi surface are at 300 K, without spin–orbit coupling. The plasma frequency is Drude's, unscreened. All electrons are taken to have one mean free path λ, which isn't calculated. Correlations that make electrons heavier are left out."], "structure": {"cell": {"a": 4.458, "c": 8.926}, "sites": [["Mg", "1a", 0, 0, 0], ["Mg", "1b", 0, 0, 0.5], ["Mg", "4i", 0, 0.5, 0.2486], ["In", "1c", 0.5, 0.5, 0], ["Sn", "1d", 0.5, 0.5, 0.5]], "relaxed_in": "r²SCAN", "starting_structure": "a calculated one from the Alexandria database"}, "values": {"plasma_frequency_eV": 6.91, "rms_fermi_velocity_1e5_m_per_s": 10.6, "resistivity_times_mean_free_path_1e-16_ohm_m2": 11.4, "lowest_plasma_frequency_eV": 6.69, "highest_plasma_frequency_eV": 7.02, "resistivity_times_mean_free_path_along_best_axis_1e-16_ohm_m2": 11.1, "resistivity_times_mean_free_path_along_worst_axis_1e-16_ohm_m2": 12.2}, "ground_state": {"method": "r²SCAN", "program": "dft", "energy_above_hull_meV_per_atom": 30, "magnetic_order": "none"}, "notes_on_the_results": {"notes": ["The plasma frequency is 7.02 eV in the ab plane and 6.69 along c, with a root mean square of 6.91. On their own k-mesh, these sums have 0.36 states per eV and atom at the Fermi level.", "The resistivity times λ is 11.1 × 10⁻¹⁶ Ω m² in the ab plane and 12.2 along c, with a harmonic mean of 11.4."]}, "run_times": {"this_property": ["r²SCAN single point with band energies, 2 runs (8 atoms, 294 k-points): 15 s (bands at 56 k-points) and 17 s (bands at 126 k-points) on 4 vCPUs (AMD EPYC).", "r²SCAN single point with band energies, 5 runs (8 atoms, 294 k-points): from 7 s (bands at 288 k-points) to 13 s (bands at 726 k-points) on 16 vCPUs (AMD EPYC), summing to 53 s.", "BoltzTraP2, band interpolation and Boltzmann transport, 4 runs (8 atoms, 7 bands): from 14 s (56 irreducible k-points) to 20 s (726 irreducible k-points) on 4 vCPUs (Intel Xeon), summing to 63 s.", "Together these used 20 vCPU-minutes."]}}